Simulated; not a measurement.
{"formula": "Ba2RuZnN", "space_group": "P4/mmm", "property": "orbital make-up of the electronic states", "method": {"name": "r²SCAN+rVV10, with Löwdin's projections of the states", "program": "our DFT code", "known_error": "In our tests on 61 crystals, our DFT code and VASP agreed within 0.05 eV on a centre and 1 point on a share nine times in ten, but another choice of orbitals often changes a share by 10 to 60% of itself, and typically moves a centre by 0.1 eV, or by 0.3 for an early metal's d and 0.7 for a metal's p."}, "notes": ["Our DFT code projects the states on free atoms' orbitals, made orthogonal by Löwdin's method, and our own script averages over energy, so counts and shares are approximate.", "A shell's centre is the mean energy of the middle 80% of its filled states, over all its element's atoms, and its marks are the means around their 10% and 90% points. Its count includes its share of the bonds, so a formally empty shell has one too.", "What a shell has below the lowest energy that is counted, as in the 2s bands of N, O and F, is left out, so its count can be short.", "In our tests against measurement (in arXiv:1505.05245 and arXiv:2007.11150), r²SCAN put the d states of Zn and Cd 1.6 to 3.2 eV too high.", "Energies are from the Fermi level, and states are counted down to −12 eV, or −17 for Ba 5p and Zn 3d. A shell may have gaps between its marks, so its centre is a mean and needn't be a level. Weight in a distant band can pull a mark far out, and the centre too.", "Densities of states are of both spins, and are converged to about 5%, except beside narrow peaks and in dips. Those at the Fermi level are averaged over about 0.1 eV, so beside a steep edge they take in its tail.", "The rest of the states lies in shells that aren't named, such as most elements' outer s, or in no orbital, as between the atoms. Most metals' empty p shells aren't projected on, so their neighbours' counts and shares take in part of that weight.", "The empty d shell of Ba is projected on for the shares, and not for the counts.", "The d shell of Ba is wide enough to take in part of the neighbours' states, so its weight at the Fermi level can be too high.", "These states are calculated without spin–orbit coupling, which would split Ba 5p."], "structure": {"cell": {"a": 5.712, "c": 3.799}, "sites": [["Ba", "2e", 0, 0.5, 0.5], ["Ru", "1a", 0, 0, 0], ["Zn", "1c", 0.5, 0.5, 0], ["N", "1b", 0, 0, 0.5]], "relaxed_in": "r²SCAN+rVV10", "starting_structure": "a calculated one from the Alexandria database"}, "values": {"filled_shells": {"Ba 5p": {"electrons_per_atom": 6.0, "centre_eV": -13.44, "lower_mark_eV": -14.0, "upper_mark_eV": -12.8}, "Ru 4d": {"electrons_per_atom": 7.2, "centre_eV": -1.83, "lower_mark_eV": -4.8, "upper_mark_eV": -0.8}, "Zn 3d": {"electrons_per_atom": 10.0, "centre_eV": -7.48, "lower_mark_eV": -7.5, "upper_mark_eV": -7.4}, "N 2p": {"electrons_per_atom": 4.2, "centre_eV": -3.94, "lower_mark_eV": -5.9, "upper_mark_eV": -1.8}}, "states_at_the_fermi_level_per_eV_per_atom": 0.51, "mean_states_per_eV_per_atom_in_ranges_from_the_fermi_level": {"−1.5 to 0 eV": 0.9, "−0.3 to 0 eV": 0.53, "0 to 0.3 eV": 0.51, "0 to 1.5 eV": 0.55}, "shares_at_the_fermi_level_percent": {"Ba 5d": 47, "Ru 4d": 24, "N 2p": 6, "the rest": 23}, "states_at_the_fermi_level_per_eV_per_atom_of_its_element": {"Ba 5d": 0.6, "Ru 4d": 0.6, "Zn 3d": 0.005, "N 2p": 0.16}}, "ground_state": {"method": "r²SCAN+rVV10", "program": "our DFT code", "energy_above_hull_meV_per_atom": 91, "magnetic_order": "none"}, "notes_on_the_results": {"notes": ["Within 1.5 eV of the Fermi level the density of states, per eV and atom and averaged over about 0.1 eV, is highest (1.87) at −1.20 eV. It stays above half of that from −1.68 to −0.98 eV, which reaches beyond those 1.5 eV. Within 1.5 eV of the Fermi level it is lowest (0.38) at −0.70 eV."]}, "run_times": {"this_property": ["Our DFT code, r²SCAN+rVV10 single point with density of states, 2 runs (5 atoms, 324 k-points, 2,448-point k-mesh for the density of states): 27 to 30 s each on 4 vCPUs (AMD EPYC).", "Of these, the runs added for the analysis of the shells (methods run: r²SCAN+rVV10) used 2.0 vCPU-minutes.", "Of these, the runs added for the analysis of the Fermi level (methods run: r²SCAN+rVV10) used 1.8 vCPU-minutes.", "A calculation may also rest on runs that weren't added for it."]}}